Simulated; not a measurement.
{"reaction": "Ti(NMe2)3(OiPr) → Ti(NMe2)3(OH) + propene", "what": "Loss of an alkene from OiPr in tris(dimethylamido)(isopropoxo)titanium, in the gas", "ligands": {"NMe2": "dimethylamido", "OiPr": "isopropoxo", "OH": "hydroxo"}, "about": "Each species is calculated as one uncharged molecule in vacuum, in its lowest form found, whatever its form in a real solid, liquid or vapour. Molecules are chosen to fill series, and some have never been made.", "series": ["Loss of an alkene from OiPr in M(NMe2)3(OiPr), in the gas", "Loss of an alkene from X in Ti(NMe2)3X, in the gas", "Loss of an alkene from OiPr in Ti(OiPr)Z3, in the gas"], "method": {"program": "The DFT code, in Gaussian basis sets, with all electrons and scalar relativity (X2C).", "structures": "Shapes, conformers and spins were searched with the learned potential OrbMol-v2. The lowest few of each spin were then relaxed in PBE0-D3(BJ), which also gave the harmonic vibrations. That used x2c-TZVPPall on C and H, and the energies' basis on other atoms.", "energies": "Single points on those structures, each with a search for lower electronic states, in x2c-TZVPPall (quadruple zeta from K on) with added diffuse functions, and with no counterpoise correction. Open shells are unrestricted, and so is a singlet where that lowers it. Each species has the spin that is lowest in ωB97M-V, which is the main method. ωB97M(2) is a double hybrid.", "CCSD(T)": "On restricted Hartree–Fock orbitals, in x2c-TZVPPall, plus MP2's change on going to x2c-QZVPPall with added diffuse functions. Hf to Hg instead have cc-pwCVTZ-PP and cc-pwCVQZ-PP, with core potentials. The valence is correlated, with any shells just under it, and the rest is frozen. It isn't extrapolated to a complete basis.", "thermal_terms": "An ideal gas at 1 bar, of rigid rotors with PBE0-D3(BJ)'s unscaled harmonic vibrations. The entropy of modes under about 100 cm⁻¹ is damped by Grimme's formula. Only one conformer counts, so entropies and free energies of floppy molecules are rough. All the methods share these terms, and the spin–orbit shift.", "charges_and_bond_orders": "Intrinsic charges and spin populations come from the DFT code's own form of intrinsic atomic orbitals, and bond orders are Wiberg–Mayer indices in similar orbitals.", "spin_orbit_coupling": "Only degenerate radicals' first-order lowering is counted, from their PBE0 orbitals, or for a free atom from the DFT code's built-in PBE atom."}, "check_against_measurements": "This kind of step is unchecked, as the check had no such case. On 16 measured enthalpies of reductive elimination (of H2, CH4, SiH4 or a halogen, mostly from groups 13 and 14), ωB97M-V is off by a mean of 11 kJ/mol (3.7%), and passes the marks that were set beforehand.", "check_of_the_search": "Of 139 random reactions that were searched again, with 2.5 times the effort and other random starts, 0 of 263 species and 2 of 32 saddles came out over 4 kJ/mol lower. The largest fall in a barrier was 41 kJ/mol (13%). The reaction enthalpies moved by a mean of 0.1 kJ/mol (0.04%). That leaves out 1 whose repeat hadn't ended.", "products_less_reactants": {"enthalpy_at_298_K_kJ_per_mol": {"ωB97M-V": 71.0, "PBE0-D3(BJ)": 81.7, "r²SCAN-D4": 75.7, "ωB97M(2)": 75.8, "CCSD(T)": 72.9}, "agreement": "The 5 values agree on its sign. They span 11 kJ/mol, or 15% of ωB97M-V's.", "its_parts_kJ_per_mol": {"ωB97M-V electronic energy": 82.9, "spin–orbit shift": 0.0, "PBE0-D3(BJ) zero-point energy": -14.9, "heating to 298 K": 2.9}, "PBE0-D3(BJ)_entropy_at_298_K_J_per_mol_K": 187, "ωB97M-V_Gibbs_energy_at_1_bar_kJ_per_mol": {"298 K": 15, "500 K": -26, "700 K": -67}, "D3(BJ)_dispersion's_part_of_PBE0's_value_kJ_per_mol": 16.6}, "barrier": {"path": "One step, in the reactant's spin, in which a hydrogen moves from the alkyl group's second carbon to the ligand's donor atom, whose bond to that group breaks. No other mechanism was searched, and one may be faster.", "search": "It's the lowest found in 48 tries with the learned potential OrbMol-v2, refined in PBE0-D3(BJ). Only the potential's own saddle, which lies close by, was followed downhill to both sides.", "check_against_measurements": "This kind of step is unchecked, as the check had no such case. A check on 9 measured activation energies (of β-hydride elimination from alkyls of B, Al and Ga, and of the decay of SiH4, Si2H6 and GeH4) missed its marks, as only 5 gave a saddle in PBE0. With ωB97M-V added for such saddles, 9 of the same cases give one, and ωB97M-V is off by a mean of 10 kJ/mol (6.3%), and most on Si2H6, whose saddle lies under its products. Its changes between like molecules are 83% off, and too few are clear for a verdict.", "from_the_separate_reactants_to_the_saddle_without_tunnelling": {"enthalpy_at_298_K_kJ_per_mol": {"ωB97M-V": 263.8, "PBE0-D3(BJ)": 258.6, "r²SCAN-D4": 241.6, "ωB97M(2)": 263.2, "CCSD(T)": 268.1}, "agreement": "The 5 values agree on its sign. They span 26 kJ/mol, or 10% of ωB97M-V's.", "its_parts_kJ_per_mol": {"ωB97M-V electronic energy": 285.1, "spin–orbit shift": 0.0, "PBE0-D3(BJ) zero-point energy": -22.0, "heating to 298 K": 0.7}, "PBE0-D3(BJ)_entropy_at_298_K_J_per_mol_K": 2, "ωB97M-V_Gibbs_energy_at_1_bar_kJ_per_mol": {"298 K": 263, "500 K": 263, "700 K": 262}, "D3(BJ)_dispersion's_part_of_PBE0's_value_kJ_per_mol": -0.1}, "saddle_in_PBE0-D3(BJ)": {"imaginary_wavenumber_cm⁻¹": 1840, "breaking": [{"bond": "C–H", "length_Å": 1.32, "order": 0.44}, {"bond": "O–C", "length_Å": 2.008, "order": 0.36}], "forming": [{"bond": "O–H", "length_Å": 1.332, "order": 0.32}], "moving_hydrogen's_intrinsic_charge_e": 0.34, "centre's_intrinsic_charge_e": 1.35, "atoms_Å": "Ti 0.000 0.000 0.000; C -1.900 -1.472 1.529; N -0.705 -0.673 1.629; C -0.264 -0.485 2.982; H -2.211 -1.578 0.485; H -2.741 -1.022 2.077; H -1.747 -2.484 1.933; H -0.026 -1.444 3.467; H -1.036 0.002 3.597; H 0.631 0.137 3.006; C 1.241 -2.725 -0.405; N 0.901 -1.420 -0.901; C 1.265 -1.242 -2.281; H 0.751 -3.523 -0.985; H 0.935 -2.828 0.636; H 2.324 -2.910 -0.460; H 2.346 -1.382 -2.437; H 0.746 -1.951 -2.943; H 1.019 -0.232 -2.621; C 2.755 1.158 0.426; N 1.326 1.306 0.429; C 0.910 2.621 0.841; H 3.239 1.888 -0.242; H 3.183 1.314 1.429; H 3.034 0.158 0.094; H -0.179 2.708 0.824; H 1.319 3.406 0.185; H 1.245 2.852 1.863; C -0.416 2.784 -2.606; C -1.442 1.730 -2.770; C -2.809 1.955 -2.530; O -1.276 0.741 -1.030; H 0.565 2.376 -2.370; H -0.707 3.494 -1.834; H -0.349 3.327 -3.556; H -1.152 0.848 -3.329; H -2.406 1.303 -1.455; H -3.120 2.961 -2.271; H -3.534 1.336 -3.044"}}, "rates": {"method": "Transition-state theory for this one path, with no tunnelling or recrossing. It's capped where the step or its reverse would outrun the collisions of hard spheres 5 Å across. It's the forward rate alone, in the high-pressure limit, so a small molecule at a reactor's pressure can be far slower, and a surface far faster. The rates aren't checked against measurements, and an error of 10 kJ/mol changes one 8-fold at 300 °C. The methods share their entropies, whose error can be tenfold too, and isn't in the spread.", "200 °C": {"log10_of_the_rate_per_s": {"ωB97M-V": -16.0, "PBE0-D3(BJ)": -15.5, "r²SCAN-D4": -13.6, "ωB97M(2)": -16.0, "CCSD(T)": -16.5}, "spread_across_methods_in_powers_of_ten": 2.9, "in_ωB97M-V": {"set_by": "the saddle", "ΔH_kJ_per_mol": 265, "log10_of_the_prefactor_of_exp(−ΔH/RT)_per_s": 13.2}}, "300 °C": {"log10_of_the_rate_per_s": {"ωB97M-V": -10.8, "PBE0-D3(BJ)": -10.4, "r²SCAN-D4": -8.8, "ωB97M(2)": -10.8, "CCSD(T)": -11.2}, "spread_across_methods_in_powers_of_ten": 2.4, "in_ωB97M-V": {"set_by": "the saddle", "ΔH_kJ_per_mol": 265, "log10_of_the_prefactor_of_exp(−ΔH/RT)_per_s": 13.3}}, "400 °C": {"log10_of_the_rate_per_s": {"ωB97M-V": -7.2, "PBE0-D3(BJ)": -6.8, "r²SCAN-D4": -5.5, "ωB97M(2)": -7.1, "CCSD(T)": -7.5}, "spread_across_methods_in_powers_of_ten": 2.1, "in_ωB97M-V": {"set_by": "the saddle", "ΔH_kJ_per_mol": 265, "log10_of_the_prefactor_of_exp(−ΔH/RT)_per_s": 13.4}}}, "species": [{"species": "Ti(NMe2)3(OiPr)", "name": "tris(dimethylamido)(isopropoxo)titanium", "formula": "C9H25N3OTi", "spin": "singlet", "starts_relaxed": {"by the learned potential": 40, "by DFT, until clearly higher": 2}, "in_PBE0-D3(BJ)": {"bonds_to_the_centre": [{"ligand": "NMe2", "count": 3, "distances_Å": {"Ti–N": 1.899}, "bond_order": 0.96, "relaxed_force_constant_N_per_m": 307, "ligand's_intrinsic_charge_e": -0.32}, {"ligand": "OiPr", "count": 1, "distances_Å": {"Ti–O": 1.805}, "bond_order": 0.92, "relaxed_force_constant_N_per_m": 329, "ligand's_intrinsic_charge_e": -0.41}], "angles_degrees": {"N–Ti–N": [106, 107, 109], "N–Ti–O": [111, 113]}, "centre's_charge_e": {"intrinsic": 1.35, "Bader": 2.16}, "dipole_moment_D": 0.48, "highest_filled_level_eV": -5.86, "orbital_gap_eV": 5.51, "zero_point_energy_kJ_per_mol": 899.6, "entropy_at_298_K_J_per_mol_K": 639, "strongest_harmonic_infrared_bands_[cm⁻¹,km/mol]": [[602, 196], [995, 409], [1210, 349], [1218, 180], [2967, 699]], "atoms_Å": "Ti 0.000 0.000 0.000; C -2.242 -1.241 1.352; N -0.960 -0.604 1.523; C -0.583 -0.479 2.904; H -2.509 -1.300 0.294; H -3.041 -0.689 1.867; H -2.240 -2.265 1.754; H -0.490 -1.463 3.388; H -1.329 0.091 3.478; H 0.377 0.030 2.994; C 1.388 -2.663 0.000; N 1.055 -1.429 -0.658; C 1.558 -1.363 -2.006; H 0.994 -3.532 -0.547; H 0.974 -2.681 1.008; H 2.477 -2.797 0.076; H 2.656 -1.429 -2.030; H 1.167 -2.182 -2.627; H 1.274 -0.422 -2.483; C 2.664 1.334 0.577; N 1.228 1.311 0.606; C 0.660 2.525 1.136; H 3.044 2.161 -0.042; H 3.084 1.468 1.585; H 3.049 0.399 0.171; H -0.432 2.469 1.157; H 0.937 3.406 0.538; H 0.996 2.711 2.167; C -0.613 2.498 -2.663; C -1.688 1.582 -2.107; C -2.760 2.353 -1.358; O -1.122 0.618 -1.272; H 0.142 1.921 -3.201; H -0.118 3.032 -1.848; H -1.040 3.231 -3.350; H -2.163 1.054 -2.946; H -2.313 2.915 -0.534; H -3.268 3.058 -2.019; H -3.501 1.669 -0.944"}}, {"species": "Ti(NMe2)3(OH)", "name": "tris(dimethylamido)(hydroxo)titanium", "formula": "C6H19N3OTi", "spin": "singlet", "starts_relaxed": {"by the learned potential": 32, "by DFT, until clearly higher": 1}, "in_PBE0-D3(BJ)": {"bonds_to_the_centre": [{"ligand": "NMe2", "count": 3, "distances_Å": {"Ti–N": 1.894}, "bond_order": 0.97, "relaxed_force_constant_N_per_m": 306, "ligand's_intrinsic_charge_e": -0.31}, {"ligand": "OH", "count": 1, "distances_Å": {"Ti–O": 1.833}, "bond_order": 0.88, "relaxed_force_constant_N_per_m": 293, "ligand's_intrinsic_charge_e": -0.46}], "angles_degrees": {"N–Ti–N": [106, 107, 108], "N–Ti–O": [111, 112, 113]}, "centre's_charge_e": {"intrinsic": 1.37, "Bader": 2.17}, "dipole_moment_D": 1.07, "highest_filled_level_eV": -5.94, "orbital_gap_eV": 5.53, "zero_point_energy_kJ_per_mol": 675.5, "entropy_at_298_K_J_per_mol_K": 562, "strongest_harmonic_infrared_bands_[cm⁻¹,km/mol]": [[605, 217], [720, 161], [994, 431], [2970, 680], [3005, 254]], "atoms_Å": "Ti 0.000 0.000 0.000; C 1.227 0.940 2.587; N 0.289 1.105 1.511; C -0.498 2.307 1.633; H 0.715 0.861 3.558; H 1.917 1.793 2.658; H 1.817 0.034 2.445; H -1.178 2.415 0.784; H 0.136 3.205 1.663; H -1.105 2.301 2.549; C -2.117 -1.799 -0.706; N -1.464 -1.128 0.391; C -2.096 -1.384 1.656; H -1.632 -1.557 -1.655; H -3.173 -1.505 -0.790; H -2.088 -2.891 -0.584; H -2.076 -2.455 1.905; H -1.585 -0.842 2.452; H -3.151 -1.074 1.651; C 2.739 -0.469 -0.494; N 1.505 -1.131 -0.150; C 1.647 -2.553 -0.013; H 3.141 -0.822 -1.454; H 2.592 0.613 -0.575; H 3.513 -0.634 0.270; H 2.012 -3.016 -0.942; H 0.689 -3.006 0.240; H 2.366 -2.811 0.778; O -0.326 0.987 -1.510; H 0.118 1.145 -2.340"}}, {"species": "propene", "name": "propene", "formula": "C3H6", "smiles": "C=CC", "spin": "singlet"}], "run_times": ["search over shapes, conformers and spins, with the learned potential OrbMol-v2, 3 runs (9 to 39 atoms): 18 to 445 s each on 4 vCPUs (AMD EPYC).", "PBE0-D3(BJ) relaxations and vibrations, in the DFT code, 2 runs (30 to 39 atoms): 169 to 714 s each on 16 vCPUs (AMD EPYC).", "single points in four functionals, with PBE0's charges and bond orders, in the DFT code, 3 runs (30 to 39 atoms): 147 to 408 s each on 16 vCPUs (AMD EPYC).", "PBE0-D3(BJ) relaxations and vibrations, in the DFT code (9 atoms): 12 s on 4 vCPUs (AMD EPYC).", "single points in four functionals, with PBE0's charges and bond orders, in the DFT code (9 atoms): 27 s on 4 vCPUs (AMD EPYC).", "CCSD(T) in a triple-zeta basis, and MP2 in a quadruple-zeta one, in the DFT code, 3 runs (30 to 39 atoms): 52 to 105 s each on one H200.", "CCSD(T) in a triple-zeta basis, and MP2 in a quadruple-zeta one, in the DFT code (9 atoms): 7 s on 8 vCPUs (AMD EPYC).", "search for the saddle point, with the learned potential OrbMol-v2 (39 atoms): 2,294 s on 4 vCPUs (AMD EPYC).", "PBE0-D3(BJ) saddle search and vibrations, in the DFT code (39 atoms): 318 s on 16 vCPUs (AMD EPYC)."]}